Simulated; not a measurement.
{"formula": "ZnC4N2S4O8F12", "space_group": "P2_1/c", "property": "refractive index and optical absorption", "method": {"name": "r²SCAN+rVV10 by independent particles, moved to HSE06's gap, without excitons, local fields, phonons or spin–orbit coupling", "program": "dft", "known_error": "In our tests on 54 crystals with direct gaps over 1.2 eV, it missed the refractive index measured below the gap by 3% on average, while Abbe numbers were about a quarter too high, and absorption near the edge was often only half the measured."}, "notes": ["Local fields would lower the index and the absorption most for light polarised perpendicular to its chains.", "The onsets share the error of HSE06's gap. In our tests on 19 crystals other than halides to which it gave over 6 eV, HSE06 missed the measured gap, mostly an edge of absorption, by 0.65 eV on average, and was usually too narrow.", "Coordinates of k are in the reciprocal axes of the conventional cell.", "The remaining notes are on the crystal's structure and ground state.", "The gap in r²SCAN+rVV10 is typically 20 to 30% too narrow, by our tests."], "caution": "The crystal's structure or ground state is in some doubt; see the notes after the results.", "values": {"refractive_index_at_long_wavelengths": 1.57, "electronic_permittivity": 2.47, "refractive_index_at_589_nm": 1.58, "refractive_index_at_589_nm_by_polarisation": {"at 9° from c": 1.56, "along b": 1.59, "nearly perpendicular to the bc plane": 1.61}, "birefringence_at_long_wavelengths": 0.049, "birefringence_at_589_nm": 0.05, "abbe_number": 69, "onset_of_direct_absorption_at_1_per_μm_eV": 7.68, "onset_above_band_gap_eV": 0.05, "onset_of_direct_absorption_at_10_per_μm_eV": 8.07, "direct_absorption_at_589_nm_per_μm": 0, "efficiency_of_an_ideal_solar_cell_0.5_μm_thick_by_direct_absorption_percent": 0.0}, "structure": {"cell": {"a": 11.306, "b": 5.009, "c": 15.969, "beta": 122.28}, "sites": [["Zn", "2a", 0, 0, 0], ["C", "4e", 0.1792, 0.0479, 0.7772], ["C", "4e", 0.3976, 0.0951, 0.5561], ["N", "4e", 0.2795, 0.0868, 0.6619], ["S", "4e", 0.14, 0.4973, 0.1494], ["S", "4e", 0.3096, 0.1989, 0.1033], ["O", "4e", 0.0182, 0.1706, 0.5862], ["O", "4e", 0.1128, 0.7176, 0.6326], ["O", "4e", 0.1817, 0.11, 0.0121], ["O", "4e", 0.4078, 0.0014, 0.1656], ["F", "4e", 0.0693, -0.0273, 0.7805], ["F", "4e", 0.2065, 0.1966, 0.3017], ["F", "4e", 0.2888, 0.6, 0.3386], ["F", "4e", 0.312, 0.595, 0.9967], ["F", "4e", 0.4306, 0.2438, 0.005], ["F", "4e", 0.5126, 0.511, 0.1306]], "relaxed_in": "r²SCAN+rVV10", "starting_structure": "a measured one from the Crystallography Open Database"}, "ground_state": {"method": "r²SCAN+rVV10", "program": "dft", "energy_above_hull_meV_per_atom": 233, "magnetic_order": "none"}, "notes_on_the_results": {"notes": ["Every transition is moved up by 1.23 eV, which makes the least direct gap 7.66 eV, as in HSE06. The band gap in HSE06 is 7.63 eV, and without phonons nothing is absorbed between the two.", "The transition across r²SCAN+rVV10's least direct gap, at the zone-boundary point k = (0.5, 0, 0), is forbidden or nearly so: its Kane energy 2|p|²/m is under 0.01 eV. The first transition at that point whose mean Kane energy is 1 eV or more lies 0.51 eV higher.", "Some polarisation reaches 1 per μm at 7.66 eV, and at 7.82 eV all of them do, a spread of 0.16 eV. The first polarisation lies along c and the last at 6° from a, 52° apart.", "Up to 15 eV, the mean ε₂, smoothed, has peaks of 2.3 at 9.1 eV, 2.5 at 9.8 eV and 3.0 at 10.4 eV.", "The remaining notes are on the crystal's structure and ground state.", "The crystal's relaxation moved far from the starting structure.", "Its volume ends 8% smaller than in the measured structure from which it began. The calculation leaves out thermal and zero-point expansion."]}, "run_times": {"this_property": ["HSE06 single point with band energies (62 atoms, 8 k-points, bands at 4 k-points): 71 s on 32 vCPUs (AMD EPYC).", "r²SCAN+rVV10 single point with independent-particle optics, 2 runs (62 atoms, 24 k-points): 41 s (1 k-point for the optics, 119 empty bands) and 15 min (181 empty bands) on 16 vCPUs (AMD EPYC).", "Together these used 4.7 vCPU-hours."]}}